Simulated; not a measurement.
{"formula": "Mn3CuN", "space_group": "Pm-3m", "property": "surface energy and work function", "of": {"face": "(1 1 1)", "terminations": ["Mn3Cu, with N at 1.14 Å beneath it as cut", "N, with Mn3Cu at 1.14 Å beneath it as cut"]}, "method": {"name": "r²SCAN on a slab", "program": "dft", "known_error": "In our r²SCAN tests on four faces of Fe and Ni, work functions were 0.25 to 1.0 eV too low, and Fe's mean surface energy matched measurement; other magnets' are untested."}, "notes": ["The slab was started in the crystal's magnetic order, and no other was tried at the face.", "The surface stress is rough: in our test on one face of a metal, it went from 0.8 to 1.9 N/m with the mesh and the thickness.", "The moments are sizes, for each element's outermost atoms, however deep those lie. Each is within a sphere whose radius is about 0.4 of its atom's shortest bond, so a change in that bond at the face changes the value by that alone.", "The cut breaks 22.4 Mn–Cu (2.78 Å), 22.4 Mn–Mn (2.78 Å) and 11.2 Mn–N (1.97 Å) bonds per nm², for the two new faces together.", "The slab's two sides differ, so its energy and stress are their means, and any pair of numbers is in the order of the terminations.", "The slab is bare and stoichiometric. A learned potential (PET-OMat) chose its cut and starting positions, from which r²SCAN relaxed it, with its middle held. A reconstruction may have been missed, and no other thickness was tried.", "The remaining notes are on the crystal's structure and ground state.", "r²SCAN can give a metal moments that are too large, or that the real one lacks, and can choose the wrong order.", "r²SCAN's large moments on Mn made several metals' volumes over 5% too large in our tests."], "caution": "The crystal's structure or ground state is in some doubt; see the notes after the results.", "values": {"mean_surface_energy_J_per_m2": 1.94, "work_function_eV": [4.51, 4.88], "mean_tensile_surface_stress_averaged_over_directions_N_per_m": 0.5, "outer_atoms_move_out_from_slab_middle_A": [{"Mn": -0.01, "Cu": -0.2}, {"N": -0.17}], "moment_within_spheres_of_topmost_atoms_μB": [{"Mn": 3.48}, {"Mn": 3.03}], "their_moment_within_spheres_in_the_crystal_μB": [{"Mn": 3.18}, {"Mn": 3.18}]}, "structure": {"cell": {"a": 3.936}, "sites": [["Mn", "3c", 0, 0.5, 0.5], ["Cu", "1a", 0, 0, 0], ["N", "1b", 0.5, 0.5, 0.5]], "relaxed_in": "r²SCAN", "starting_structure": "a calculated one from the Materials Project", "slab": {"atoms": 25, "thickness_A": 11.4, "surface_cell": {"a": 5.57, "b": 5.57, "gamma": 60.0}}}, "ground_state": {"method": "r²SCAN", "program": "dft", "energy_above_hull_meV_per_atom": 24, "magnetic_order": "ferromagnetic", "kind_of_order_is_decided_in_this_method": false}, "notes_on_the_results": {"notes": ["Another cut of this face gives 1.93 J/m².", "The remaining notes are on the crystal's structure and ground state.", "Learned potentials relaxed some other structures of this formula and put them higher, and DFT didn't calculate them, so one may still be lower.", "The magnetic order is undecided, since the lowest states are too close to rank with confidence."]}, "run_times": {"this_property": ["The learned potential PET-OMat, first guess at the structure, which DFT may not use (5 atoms): 8 s on 4 vCPUs (AMD EPYC).", "The learned potential PET-OMat, screening and relaxations of candidate slabs, 3 runs (at most 96 atoms): from 33 s (1 face) to 2.0 min (7 faces) on 16 vCPUs (AMD EPYC), summing to 3.3 min.", "r²SCAN relaxation in a fixed cell, 5 runs (spin-polarised, cell with vacuum): from 35 s (15 atoms, 100 k-points, 6 steps) to 2.3 min (50 atoms, 28 k-points, 5 steps) on 16 vCPUs (AMD EPYC), summing to 6.4 min.", "r²SCAN single point, 6 runs (spin-polarised): from 28 s (15 atoms, 196 k-points, cell with vacuum) to 3.3 min (50 atoms, 60 k-points, cell with vacuum) on 16 vCPUs (AMD EPYC), summing to 8.1 min.", "r²SCAN single point, 3 runs (5 atoms, spin-polarised): from 27 s (3,332 k-points) to 73 s (3,360 k-points) on 4 vCPUs (AMD EPYC), summing to 2.8 min.", "Together these used 4.9 vCPU-hours.", "These runs were for 5 cuts of its faces together."]}}